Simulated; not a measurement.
{"formula": "CaRu2C2", "space_group": "Fddd", "property": "plasma frequency and Fermi velocity", "method": {"name": "r²SCAN", "program": "The DFT code and BoltzTraP2 26.3.1", "known_error": "In our tests on 28 metals, its plasma frequencies missed the measured ones by 13% in the median and were mostly too high, most of all in the magnets Fe and FeSn, at 1.7 and 2.6 times the measured."}, "notes": ["BoltzTraP2 interpolated the bands from 280 irreducible k-points. The sums over the Fermi surface are at 300 K, without spin–orbit coupling. The plasma frequency is Drude's, unscreened. All electrons are taken to have one mean free path λ, which isn't calculated. Correlations that make electrons heavier are left out."], "values": {"plasma_frequency_eV": 2.72, "rms_fermi_velocity_1e5_m_per_s": 4.91, "resistivity_times_mean_free_path_1e-16_ohm_m2": 33.5, "lowest_plasma_frequency_eV": 2.21, "highest_plasma_frequency_eV": 3.3, "resistivity_times_mean_free_path_along_best_axis_1e-16_ohm_m2": 23.3, "resistivity_times_mean_free_path_along_worst_axis_1e-16_ohm_m2": 47.1}, "structure": {"origin_choice": 2, "cell": {"a": 6.154, "b": 8.919, "c": 9.797}, "sites": [["Ca", "8a", 0.125, 0.125, 0.125], ["Ru", "16g", 0.125, 0.125, 0.4895], ["C", "16f", 0.125, 0.4434, 0.125]], "relaxed_in": "r²SCAN", "starting_structure": "a calculated one, made by putting other elements into a structure from the Materials Project or the Crystallography Open Database and relaxing it with the learned potential PET-OMat"}, "ground_state": {"method": "r²SCAN", "program": "dft", "energy_above_hull_meV_per_atom": 6, "magnetic_order": "none"}, "notes_on_the_results": {"notes": ["The plasma frequency is 3.30 eV along b, 2.54 along a and 2.21 along c, with a root mean square of 2.72. On their own k-mesh, these sums have 0.16 states per eV and atom at the Fermi level.", "The resistivity times λ is 23.3 × 10⁻¹⁶ Ω m² along b, 39.5 along a and 47.1 along c, with a harmonic mean of 33.5."]}, "run_times": {"this_property": ["r²SCAN single point with band energies, 3 runs (10 atoms, 360 k-points): from 6 s (bands at 106 k-points) to 13 s (bands at 320 k-points) on 16 vCPUs (AMD EPYC), summing to 29 s.", "BoltzTraP2, band interpolation and Boltzmann transport, 2 runs (10 atoms, 4 bands): 4 s (106 irreducible k-points) and 4 s (280 irreducible k-points) on 4 vCPUs (AMD EPYC).", "Together these used 8.3 vCPU-minutes."]}}